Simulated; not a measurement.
{"formula": "SrGaWO5", "space_group": "C2/c", "property": "dielectric response", "method": {"name": "r²SCAN+U (U = 3 eV on W) finite displacements for the vibrations and the Born charges, by forces and Berry phases, and HSE06 perturbation theory for the electronic permittivity, at 0 K, in its magnetic order", "program": "dft", "known_error": "In our tests of this method on magnetic insulators in which HSE06 gave a value, most of them with a U, the electronic permittivity was typically 5% from the measured one (12 crystals, whose mean errors reached 10%), and the static one typically 7% (15, many measured at room temperature, whose mean errors reached 21%), but no tested crystal had a moment on a 4d or 5d metal."}, "notes": ["The indices and the reflectance, at normal incidence, hold well below the gap and above the vibrations, and the polarisability is by Clausius and Mossotti's relation. A single permittivity is a mean over directions, and the single index and the reflectance follow from the mean electronic permittivity. The principal indices are listed lowest first, and the birefringence is their spread.", "Tensors have x along a and y in the plane of a and b, and a Born tensor is that of the atom at its site's listed position, with a row for each direction of the field. An element's sites are numbered in the structure's order.", "The listed frequencies are harmonic, at Γ and transverse, with each degenerate set given once, and a negative one is imaginary. Stability away from Γ wasn't calculated.", "The values leave out spin–orbit coupling.", "The remaining notes are on the crystal's structure and ground state.", "The gap in r²SCAN+U may be too narrow, but a U on Mo or W can also open a gap in a crystal that is really a metal.", "The magnetic orders were compared without spin–orbit coupling, which is strong on W, and can change which is lowest.", "r²SCAN+U can choose the wrong magnetic order, or give one to a crystal that really has none.", "A U can give moments to a compound with one d electron that really has none, as it does the metal SrVO₃, and VO₂, whose ions really pair."], "caution": "Some of these results are doubtful; see the notes after them.", "values": {"static_permittivity": null, "electronic_permittivity": 4.88, "ionic_permittivity": null, "refractive_index": 2.21, "principal_refractive_indices": [1.978, 1.979, 2.612], "birefringence": 0.634, "reflectance_below_the_gap": 0.142, "electronic_polarisability_Å3_per_formula_unit": 14.7, "static_permittivity_tensor": null, "electronic_permittivity_tensor": [[4.32, 0, -1.01], [0, 3.92, 0], [-1.01, 0, 6.41]], "born_charges_e": [{"site": "Sr", "mean": 2.51, "tensor": [[2.57, 0, 0.28], [0, 2.65, 0], [0.27, 0, 2.31]]}, {"site": "Ga", "mean": 3.16, "tensor": [[3.1, 0, 0.68], [0, 3.47, 0], [-0.04, 0, 2.92]]}, {"site": "W", "mean": 6.64, "tensor": [[6.57, 0.26, -0.86], [0.79, 5.58, 0.24], [0.5, 0.66, 7.76]]}, {"site": "O1", "mean": -2.85, "tensor": [[-1.76, 0, 2.07], [0, -1.58, 0], [1.39, 0, -5.2]]}, {"site": "O2", "mean": -2.19, "tensor": [[-1.7, 0.05, -0.04], [-0.08, -2.97, -0.64], [-0.05, -0.73, -1.9]]}, {"site": "O3", "mean": -2.54, "tensor": [[-3.54, -0.8, -1.04], [-0.97, -2.08, -0.4], [-1.01, -0.45, -1.99]]}], "infrared_active_frequencies_cm-1": [81, 121, 123, 154, 167, 182, 213, 224, 239, 269, 279, 281, 315, 353, 360, 390, 421, 443, 452, 588, 609, 620, 651, 772], "permittivity_that_each_adds": null, "other_optical_frequencies_cm-1": [-114, 83, 117, 134, 171, 188, 196, 235, 239, 300, 315, 350, 390, 402, 471, 476, 518, 647, 666, 826, 843], "highest_polar_longitudinal_frequency_cm-1": 808}, "structure": {"cell": {"a": 6.904, "b": 9.228, "c": 7.52, "beta": 114.71}, "sites": [["Sr", "4e", 0, 0.3258, 0.25], ["Ga", "4e", 0, 0.6898, 0.25], ["W", "4a", 0, 0, 0], ["O", "4e", 0, 0.0573, 0.25], ["O", "8f", 0.0937, 0.2046, 0.5949], ["O", "8f", 0.2046, 0.4408, 0.9053]], "relaxed_in": "r²SCAN+U (U = 3 eV on W)", "starting_structure": "a calculated one from the Alexandria database"}, "ground_state": {"method": "r²SCAN+U", "program": "dft", "energy_above_hull_meV_per_atom": 64, "magnetic_order": "antiferromagnetic"}, "notes_on_the_results": {"notes": ["Those differ slightly, which adds to the error of any difference between the runs, and can by itself fail a check.", "Perturbation theory here doesn't take r²SCAN with spin, so the electronic permittivity is HSE06's, on the same structure. The field's k-mesh was a little too coarse. So HSE06's response is corrected by half of the change that PBEsol+U shows from that mesh to a converged one, since HSE06's electronic permittivity changed by about that share in our tests. Uncorrected, the mean electronic permittivity is 4.85.", "The static permittivity is too unsure to count as a result. A vibration at Γ is imaginary, at 114i cm⁻¹, so in r²SCAN+U the crystal would distort, unless zero-point motion or heat holds it. The ions' response holds only at a minimum. Moving the atoms along the vibration at 114i cm⁻¹ would lower the space group to P-1. As calculated, the static permittivity would be 11.4 along b, and from 15.8 to 25.0 in the plane of a and c, with a mean of 17.4.", "The lowest optical vibration's kinetic energy is 74% O, 13% Sr and 13% Ga, and the highest one's 98% O.", "By site, the lowest vibration's kinetic energy is 39% O1, 27% O3, 13% Sr and 13% Ga.", "Where the gap without exact exchange is narrow or closed, as it is here, HSE06's electronic permittivity can be far off.", "The structure's symmetry forbids piezoelectricity.", "For comparison, the crystal was relaxed again and calculated wholly in PBEsol, with a U of 6.2 eV on W. Its volume there is 0.2% smaller. Its gap on the k-mesh is then 1.96 eV. That gives a mean electronic permittivity of 4.39 and no firm static one, with the lowest vibration at 54i cm⁻¹. That relaxation, and any run in PBEsol with phonons or Berry phases, count in this record's times, but not in its values.", "The remaining notes are on the crystal's structure and ground state.", "The lowest calculated mixture of competing phases rests on the fitted energy of W, with which that metal's compounds are usually off by 0.1 eV for each of its atoms, and seldom by over 0.3. Alloys and other metal-rich compounds of W are left out in r²SCAN+U, and one of them might lower the mixture."]}, "run_times": {"this_property": ["r²SCAN+U finite-difference Γ-point phonons with their ground state (32 atoms, 40 k-points, spin-polarised): 35 min on 16 vCPUs (Intel Xeon).", "r²SCAN+U single point with Berry-phase polarisation, 25 runs (32 atoms, 80 k-points, spin-polarised): 43 s to 3.0 min each on 16 vCPUs, summing to 46 min.", "HSE06 single point (32 atoms, 12 k-points, spin-polarised): 6.5 min on 16 vCPUs (Intel Xeon).", "HSE06 DFPT permittivity and Born charges with their ground state (32 atoms, 12 k-points, spin-polarised): 56 min on 32 vCPUs (Intel Xeon).", "PBEsol+U single point, 2 runs (32 atoms, 24 k-points, spin-polarised): 19 to 31 s each on 4 vCPUs (AMD EPYC).", "PBEsol+U single point, 2 runs (32 atoms, 90 k-points, spin-polarised): 20 to 61 s each on 16 vCPUs.", "PBEsol+U search for the lowest filling of the orbitals (32 atoms, 8 k-points, spin-polarised, light settings): 2.4 min on 4 vCPUs (AMD EPYC).", "PBEsol+U single point with band energies, 6 runs (32 atoms, 90 k-points, spin-polarised): from 29 s (bands at 43 k-points) to 89 s (bands at 71 k-points) on 16 vCPUs, summing to 4.8 min.", "PBEsol+U DFPT permittivity and Born charges with their ground state (32 atoms, 12 k-points, spin-polarised): 2.5 min on 16 vCPUs (Intel Xeon).", "PBEsol+U DFPT permittivity and Born charges with their ground state (32 atoms, 40 k-points, further k-points of its own for the field's response, spin-polarised): 6.0 min on 16 vCPUs (Intel Xeon).", "PBEsol+U relaxation (32 atoms, 24 k-points, spin-polarised, 7 steps): 20 s on 16 vCPUs (AMD EPYC).", "PBEsol+U DFPT Γ-point phonons, permittivity and Born charges with their ground state (32 atoms, 40 k-points, further k-points of its own for the field's response, spin-polarised): 15 min on 16 vCPUs (Intel Xeon).", "Together these used 62 vCPU-hours."]}}